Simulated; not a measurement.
{"material": "amorphous Sb₂₇Ge₂₃Te₂₆Se₂₄", "family": "selector and phase-change alloys", "design": {"base": "Te", "second": "Sb", "second_percent": 27, "third": "Se", "third_percent": 24, "fourth": "Ge", "fourth_percent": 23}, "nominal_atomic_percent": {"Ge": 23.0, "Sb": 27.0, "Se": 24.0, "Te": 26.0}, "method": "A learned potential (a NEP) cooled 6 melts of about 100 atoms (starting temperature 1200 K) at 0.7 K/ps, under 0.3 GPa, and another, PET-MAD, annealed them. r²SCAN+rVV10 then relaxed each glass's atoms and volume at 0 K. The melts were cooled under a load, which was chosen to bring six trial glasses near their measured densities. So fast a quench leaves more disorder than a real glass has, and the composition may really crystallise or unmix. VASP then calculated the cells in r²SCAN+rVV10 at one k-point, without spin. A cell counts as relaxed if no force is over 0.15 eV/Å. A learned potential proposes how the ions follow a strain or a field, and directions in which it slides are pinned. That can leave one cell's modulus a fifth too high. The moduli are Voigt's averages, an upper bound. Neighbours are counted within 0.4 Å of the sum of their covalent radii but not across four-membered rings, and their means are over the atoms. The mean bond length averages each kind of bond's median. The formation energy is from the elements' crystals and molecules, whose runs had their own cutoff and k-meshes, with no correction. The electrons' responses are plain r²SCAN's. The spectrum is of independent electrons on a finer mesh, with the empty bands raised by HSE06's shift. Tauc's line is fitted where α is 100,000 to 400,000 per cm. The index is at 1550 nm, from that spectrum alone. The index leaves out the defects' absorption, below the Tauc gap or under 0.25 eV in r²SCAN. A nearly gapless cell's index can be a fifth from the others'.", "check_against_measurements": {"summary": "Against measurements on chalcogenide films and glasses, this method's mean error, and its root-mean-square error in a change, were: density 3% low and 4% (32 cases, and 1 with no value); Young's modulus 14% low and 20% (32 cases); index 7% high and 11% (18 cases); dielectric constant κ 4% high and 24% (8 cases, and 2 with no value); Tauc gap 22% low and 29% (27 cases). Over amorphous materials of all sorts, they were 1% high and 2% for 50 bond lengths, and 1% high and 13% for 53 coordination numbers. Between like materials the Tauc gap did no better than predicting no change. There were too few cases to judge dielectric constant κ. No formation energy or thermal conductivity was compared.", "properties": {"density": {"bar": "met", "least_change_taken_as_resolved": "10%"}, "Young's modulus": {"bar": "missed, with an error in a change of 20%, against a bar of 13% and 44% for predicting no change", "least_change_taken_as_resolved": "22%"}, "refractive index": {"bar": "missed, with an error in a change of 11%, against a bar of 3.5% and 22% for predicting no change", "least_change_taken_as_resolved": "13%"}, "mean bond length": {"bar": "missed, with an error in a change of 2.7% among films, against a bar of 2% and 22% for predicting no change", "least_change_taken_as_resolved": "4%"}, "mean coordination number": {"bar": "missed, with an error in a change of 13% (15% among films), against a bar of 10% and 69% for predicting no change", "least_change_taken_as_resolved": "17%"}}, "failed": {"Tauc gap, between like materials": "an error in a change of 29%, against a bar of 9% and 24% for predicting no change"}}, "remarks": ["Tauc's line is fitted to the cells' mean r²SCAN spectrum of independent electrons, raised by that much, where α is 100,000 to 400,000 cm⁻¹."], "caution": "Some of these results are doubtful; see the notes after them.", "density_g_per_cm3": {"mean": 5.479, "standard_error": 0.02, "cells": 6}, "youngs_modulus_gpa": {"mean": 26.202, "standard_error": 0.631, "cells": 6}, "refractive_index": {"mean": 4.534, "standard_error": 0.08, "cells": 4}, "tauc_gap_ev": {"mean": 0.691, "standard_error": 0.053, "cells": 4}, "mean_coordination": {"mean": 2.8, "standard_error": 0.015, "cells": 6}, "mean_bond_length_angstrom": {"mean": 2.706, "standard_error": 0.007, "cells": 6}, "formation_energy_ev_per_atom": {"mean": -0.038, "standard_error": 0.003, "cells": 6}, "reuss_lower_bound_on_youngs_modulus_gpa": 24.199, "neighbours": {"Ge": {"Ge": {"number": 0.507, "median_distance_angstrom": 2.539}, "Sb": {"number": 0.399, "median_distance_angstrom": 2.717}, "Se": {"number": 1.384, "median_distance_angstrom": 2.477}, "Te": {"number": 1.203, "median_distance_angstrom": 2.717}}, "Sb": {"Ge": {"number": 0.34, "median_distance_angstrom": 2.717}, "Sb": {"number": 0.827, "median_distance_angstrom": 2.928}, "Se": {"number": 0.852, "median_distance_angstrom": 2.664}, "Te": {"number": 1.142, "median_distance_angstrom": 2.911}}, "Se": {"Ge": {"number": 1.326, "median_distance_angstrom": 2.477}, "Sb": {"number": 0.958, "median_distance_angstrom": 2.664}}, "Te": {"Ge": {"number": 1.064, "median_distance_angstrom": 2.717}, "Sb": {"number": 1.186, "median_distance_angstrom": 2.911}, "Te": {"number": 0.038, "median_distance_angstrom": 2.755}}}, "spectrum": {"note": "Near and below the gap it includes the defect states that so fast a quench leaves.", "photon_energy_ev": [0.2, 0.7, 1.2, 1.7, 2.2, 2.7, 3.2, 3.7], "epsilon_2": [0.0, 5.813, 7.043, 13.134, 16.085, 17.298, 16.831, 15.032]}, "notes_on_the_results": {"remarks": ["Cell 1 gave no response to a field. The electrons didn't reach self-consistency.", "Cell 3 gave no response to a field. Its Born charges missed their sum rule by over 0.1 e an atom, as a stalled run's can, and it is left out.", "Cell 4 gave no response to a field. The electrons didn't reach self-consistency.", "Cell 2's response to a field is kept, but is doubtful. Its gap in r²SCAN is under 0.25 eV on the spectrum's finer mesh, and defect levels often inflate such a cell's ε∞, which here is 16.9.", "HSE06's highest filled and lowest empty levels at Γ, which may be a defect's, lie 0.91, 0.56, 0.57, 1.16 eV apart in the cells. It puts the six levels on each side of the gap 0.28 eV further apart, on average, than r²SCAN does.", "The cells' own indices are 4.354, 4.546, 4.654, 4.878, and those cells' mean density is 5.463 g/cm³.", "These cells' mean spectrum absorbs at the index's wavelength (α is about 70,000 cm⁻¹), so that figure is the real part."]}, "run_times": ["melt and quench on a learned NEP in LAMMPS, and an anneal on PET-MAD-S 1.6, 6 runs (96 to 104 atoms): 1,090 to 1,253 s each on 4 vCPUs (AMD EPYC).", "r²SCAN+rVV10 relaxation in VASP, 6 runs (96 to 104 atoms): 453 to 3,054 s each on 16 vCPUs (AMD EPYC).", "r²SCAN response to a field in VASP, with no result, 2 runs: 3,677 to 15,307 s each on 16 vCPUs (AMD EPYC, Intel Xeon).", "r²SCAN+rVV10 elastic constants in VASP, 6 runs (96 to 104 atoms): 642 to 1,250 s each on 16 vCPUs (AMD EPYC, Intel Xeon).", "HSE06 levels in VASP, 4 runs (96 to 104 atoms): 164 to 304 s each on 16 vCPUs (AMD EPYC, Intel Xeon).", "r²SCAN optical spectrum in VASP, 4 runs (96 to 104 atoms): 529 to 835 s each on 16 vCPUs (AMD EPYC, Intel Xeon).", "r²SCAN response to a field in VASP, 2 runs (96 to 104 atoms): 4,219 to 6,132 s each on 16 vCPUs (AMD EPYC).", "r²SCAN+rVV10 force constants in VASP (104 atoms): 442 s on 16 vCPUs (Intel Xeon)."]}